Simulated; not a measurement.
{"material": "amorphous SiO₂/largely crystalline HfO₂ with an oxide layer of 50% La and 50% Mo", "family": "dipole layers between amorphous silica and largely crystalline hafnia", "design": {"dopant": "La", "codopant": "Mo", "share": 50}, "added_cations_1e14_per_cm2": {"La": 3.63, "Mo": 3.63}, "method": "Learned potentials made this structure. NEP89 quenched the two films, and PET-MAD relaxed them, and then, with every mass set to 25 u, melted the middle of the stack at 5000 K, held it at 3200 K for 4.5 ps, cooled it to 1400 K in 9 ps and then to 100 K, and relaxed it. r²SCAN at 500 eV (PAW, Γ point, dipole correction) then relaxed it for up to 12 steps, towards 0.12 eV/Å. Atoms tagged 0 stayed where the potentials put them, and those tagged 2 moved as one body. The undoped stacks' and crystalline oxides' values were calculated beforehand in the DFT code, with the same PAW files. A threshold shift is the vacuum step of a blank, which is the same stack with a layer of HfO₂, less this stack's.", "check_against_measurements": "This method missed its check: for six elements, differences between mean shifts were 0.32 V off, where 0.25 was allowed and predicting no change gives 0.44. That supports a large change's direction, and not its size. The other quantities are unchecked. No measured shift was compared for Mo.", "limits": "There is no silicon channel, gate metal or fixed charge, and the layer was put at the interface by hand. The potentials have no explicit long-range electrostatics. PET-MAD's energies favour large dipoles more than r²SCAN's do, so it probably exaggerates differences between layers. The slab's free faces can set its gap. The melt's height is fixed by an assumed volume for each oxide, which the added thickness mostly repeats.", "note": "This is one small glass. Its step scatters from glass to glass by 0.6 to 1.2 V, depending on the layer, so only the mean of many is a prediction. A state's shares are as the DFT code divides it among the atoms, and another division would give other shares.", "zero_of_the_shifts": "The blank only adds HfO₂ to HfO₂, which should shift nothing, yet its vacuum step lies 0.26 ± 0.05 V from that of the stack with no layer, for an unknown cause. So the zero of these shifts is unsure by about that much, and those from the blank were mostly more negative than the measured ones.", "threshold_shift_of_all_cells_V": {"mean": -0.446, "standard_error": 0.066, "cells": 127, "mean_from_the_stack_with_no_layer": -0.179}, "r2SCAN": {"vacuum_step_hafnia_less_silica_eV": -2.309, "slab_gap_eV": 1.431, "highest_filled_state_shares": {"O": 0.94, "Si": 0.02, "Hf": 0.0, "La": 0.04, "Mo": 0.0}, "lowest_empty_state_shares": {"O": 0.36, "Si": 0.0, "Hf": 0.05, "La": 0.0, "Mo": 0.59}, "threshold_shift_V": 1.562, "largest_force_left_eV_per_angstrom": 0.077, "dopants": {"La": {"effective_coordination_number": 5.08, "oxygen_bond_angstrom": 2.423, "share_of_its_oxygens_on_Si": 0.37, "share_of_its_oxygens_on_Hf": 0.26}, "Mo": {"effective_coordination_number": 4.08, "oxygen_bond_angstrom": 1.79, "share_of_its_oxygens_on_Si": 0.0, "share_of_its_oxygens_on_Hf": 0.53}}, "Si_O_Si_bridges": 45, "oxygens_on_one_Si": 6, "O_O_bonds": 0}, "structure_from_the_learned_potentials": {"cell_angstrom": [10.5, 10.5, 30.0], "elements": "O Si Si O Si Si O O O O O O O O Si Si O Si O O Si O Si O O O O O O O O O Si Si Si Si O Si O O O O O O O O O Si Si Si O O Si O Si Si Si O O Si O Si O O O O O O O O Si O O O O Hf O Hf Hf O O Hf O O Hf O O O O O O O O O Hf O O O O Hf Hf O Hf Hf Hf O O Hf O Hf O O Hf Hf Hf O Hf O Hf Hf O Hf O O O O O O O O O O O O Hf O O Hf O O Hf Hf O O O O O La O Mo O O Mo O O La O O O La Mo O O O O O Mo La O O", "tags": "00111101010010011110101010000111100000111001111110000100010111100000100121211221211121122222111212121221122221222221121211111112212111122221121211111111111111111111111111", "positions_angstrom": [[3.792, 8.636, 7.636], [7.759, 6.128, 5.903], [9.612, 1.084, 9.366], [6.029, 10.266, 18.427], [10.431, 8.781, 8.865], [2.167, 9.473, 10.888], [2.529, 9.743, 5.707], [4.052, 5.082, 9.834], [0.84, 8.974, 7.51], [9.656, 7.393, 8.866], [9.82, 1.981, 8.038], [0.315, 0.647, 6.018], [0.836, 8.904, 10.212], [5.934, 2.507, 5.612], [5.158, 8.145, 8.377], [7.353, 0.532, 11.27], [7.763, 3.968, 11.85], [3.214, 1.003, 9.02], [3.257, 2.536, 13.949], [5.305, 6.587, 7.995], [1.634, 1.694, 11.195], [7.894, 6.068, 7.514], [4.214, 5.099, 11.457], [7.062, 10.428, 5.567], [5.172, 3.909, 11.967], [6.581, 5.103, 5.455], [7.075, 1.338, 7.765], [5.059, 8.904, 5.329], [7.426, 7.683, 5.494], [5.109, 8.259, 9.977], [6.12, 10.064, 15.55], [6.273, 0.242, 10.066], [6.47, 3.132, 11.444], [0.003, 4.905, 6.042], [1.467, 10.311, 6.792], [2.9, 5.617, 5.836], [6.392, 8.9, 7.634], [5.436, 4.038, 5.92], [2.872, 4.824, 12.302], [4.828, 6.529, 11.889], [6.246, 2.857, 9.852], [0.161, 3.307, 5.888], [8.515, 2.015, 5.716], [7.905, 9.86, 12.138], [2.083, 0.271, 11.937], [0.441, 1.271, 10.242], [2.851, 2.109, 10.174], [8.616, 5.324, 11.451], [6.084, 1.471, 9.017], [7.073, 1.446, 6.146], [10.377, 5.223, 7.641], [4.625, 1.343, 8.344], [3.629, 8.592, 6.0], [8.94, 5.071, 9.855], [6.535, 8.962, 5.996], [9.963, 1.967, 6.418], [4.356, 5.309, 8.26], [1.277, 2.82, 12.252], [9.2, 5.596, 5.321], [2.282, 3.649, 13.251], [3.183, 10.084, 9.786], [4.546, 8.073, 11.494], [9.412, 10.041, 8.909], [1.372, 5.433, 5.368], [4.016, 4.548, 5.249], [2.956, 5.472, 7.461], [5.168, 4.098, 7.535], [2.117, 0.875, 7.865], [7.478, 4.142, 15.969], [3.246, 7.139, 5.428], [9.157, 5.873, 8.494], [6.525, 1.662, 12.207], [4.323, 7.393, 24.751], [4.282, 9.273, 21.135], [0.826, 10.207, 24.706], [6.096, 2.955, 20.255], [0.249, 6.234, 19.801], [0.825, 3.587, 23.216], [4.326, 8.839, 23.229], [2.779, 9.886, 19.266], [6.077, 5.002, 22.735], [2.566, 4.626, 20.557], [7.885, 8.943, 21.124], [7.871, 1.356, 16.579], [4.324, 3.586, 23.218], [7.958, 3.475, 21.141], [8.34, 6.366, 20.718], [6.077, 10.252, 22.745], [0.824, 4.953, 24.691], [7.822, 10.207, 24.706], [7.827, 4.954, 24.691], [2.575, 5.001, 22.735], [8.462, 4.891, 18.572], [4.749, 1.596, 16.401], [3.107, 0.51, 20.932], [7.822, 2.149, 24.747], [0.339, 6.376, 16.625], [7.822, 7.394, 24.75], [0.078, 9.544, 13.336], [6.074, 6.249, 24.321], [6.25, 9.948, 20.509], [4.323, 2.147, 24.749], [0.825, 8.841, 23.232], [9.49, 4.706, 20.384], [3.856, 8.051, 19.405], [2.575, 2.472, 22.934], [9.575, 7.726, 22.94], [7.825, 8.84, 23.23], [9.573, 10.253, 22.75], [6.987, 6.32, 19.165], [6.074, 7.726, 22.938], [2.574, 10.253, 22.747], [9.574, 6.248, 24.321], [9.573, 1.006, 24.33], [2.574, 6.249, 24.321], [1.17, 1.031, 20.434], [9.477, 7.821, 16.742], [0.825, 2.149, 24.746], [9.358, 1.435, 20.836], [6.074, 1.002, 24.328], [9.602, 10.313, 19.542], [8.53, 3.105, 17.566], [7.74, 6.654, 11.618], [2.927, 6.544, 20.189], [5.811, 7.949, 19.606], [5.948, 6.072, 14.429], [7.461, 1.074, 20.668], [9.574, 2.474, 22.936], [4.329, 10.205, 24.703], [10.222, 3.435, 16.569], [4.326, 4.953, 24.692], [3.114, 7.466, 17.702], [10.107, 9.555, 16.056], [0.79, 3.795, 21.111], [9.567, 8.02, 20.293], [9.575, 5.001, 22.734], [6.073, 2.474, 22.935], [7.823, 3.588, 23.217], [2.575, 7.727, 22.939], [4.092, 3.496, 21.046], [1.547, 6.384, 18.198], [2.574, 1.004, 24.329], [1.063, 0.778, 17.616], [0.825, 7.393, 24.75], [9.576, 2.672, 19.326], [5.852, 4.856, 19.694], [8.455, 1.434, 10.434], [9.707, 4.93, 14.699], [4.442, 4.41, 16.147], [5.965, 5.212, 15.924], [0.712, 8.843, 21.093], [2.462, 10.086, 14.915], [6.209, 0.727, 16.904], [0.449, 1.52, 14.739], [0.585, 8.479, 18.422], [1.994, 2.945, 16.32], [5.183, 9.061, 12.6], [6.607, 2.514, 18.417], [8.502, 7.809, 18.47], [4.387, 0.488, 13.913], [0.875, 10.238, 18.968], [8.588, 7.074, 15.199], [2.161, 4.488, 18.533], [1.491, 4.301, 14.511], [6.226, 6.408, 17.226], [2.929, 8.255, 11.587], [0.674, 10.292, 14.74], [7.345, 8.002, 13.288], [9.822, 5.327, 12.51], [4.886, 1.183, 20.476]]}, "structure_after_r2SCAN": {"cell_angstrom": [10.5, 10.5, 30.0], "elements": "O Si Si O Si Si O O O O O O O O Si Si O Si O O Si O Si O O O O O O O O O Si Si Si Si O Si O O O O O O O O O Si Si Si O O Si O Si Si Si O O Si O Si O O O O O O O O Si O O O O Hf O Hf Hf O O Hf O O Hf O O O O O O O O O Hf O O O O Hf Hf O Hf Hf Hf O O Hf O Hf O O Hf Hf Hf O Hf O Hf Hf O Hf O O O O O O O O O O O O Hf O O Hf O O Hf Hf O O O O O La O Mo O O Mo O O La O O O La Mo O O O O O Mo La O O", "tags": "00111101010010011110101010000111100000111001111110000100010111100000100121211221211121122222111212121221122221222221121211111112212111122221121211111111111111111111111111", "positions_angstrom": [[3.792, 8.636, 7.636], [7.759, 6.128, 5.903], [9.621, 1.068, 9.352], [6.212, 9.97, 18.203], [10.435, 8.77, 8.861], [2.172, 9.464, 10.88], [2.529, 9.743, 5.707], [4.077, 5.064, 9.83], [0.84, 8.974, 7.51], [9.655, 7.382, 8.894], [9.82, 1.981, 8.038], [0.315, 0.647, 6.018], [0.852, 8.889, 10.198], [5.934, 2.507, 5.612], [5.158, 8.145, 8.377], [7.383, 0.51, 11.253], [7.865, 3.895, 11.876], [3.217, 0.996, 9.014], [3.322, 2.449, 13.818], [5.305, 6.587, 7.995], [1.64, 1.678, 11.167], [7.894, 6.068, 7.514], [4.276, 5.086, 11.438], [7.062, 10.428, 5.567], [5.27, 3.935, 11.964], [6.581, 5.103, 5.455], [7.075, 1.338, 7.765], [5.059, 8.904, 5.329], [7.426, 7.683, 5.494], [5.116, 8.262, 9.971], [6.379, 9.752, 15.353], [6.284, 0.239, 10.065], [6.537, 3.116, 11.439], [0.003, 4.905, 6.042], [1.467, 10.311, 6.792], [2.9, 5.617, 5.836], [6.392, 8.9, 7.634], [5.436, 4.038, 5.92], [2.931, 4.78, 12.258], [4.844, 6.525, 11.883], [6.282, 2.849, 9.855], [0.161, 3.307, 5.888], [8.515, 2.015, 5.716], [7.922, 9.849, 12.144], [2.092, 0.267, 11.925], [0.455, 1.236, 10.221], [2.862, 2.106, 10.166], [8.66, 5.273, 11.401], [6.087, 1.469, 9.013], [7.073, 1.446, 6.146], [10.377, 5.223, 7.641], [4.625, 1.343, 8.344], [3.629, 8.592, 6.0], [8.919, 5.01, 9.811], [6.535, 8.962, 5.996], [9.963, 1.967, 6.418], [4.356, 5.309, 8.26], [1.273, 2.819, 12.206], [9.2, 5.596, 5.321], [2.35, 3.588, 13.171], [3.195, 10.079, 9.784], [4.551, 8.053, 11.471], [9.409, 10.026, 8.907], [1.372, 5.433, 5.368], [4.016, 4.548, 5.249], [2.956, 5.472, 7.461], [5.168, 4.098, 7.535], [2.117, 0.875, 7.865], [7.57, 3.871, 15.788], [3.246, 7.139, 5.428], [9.157, 5.873, 8.494], [6.552, 1.642, 12.203], [4.498, 7.121, 24.516], [4.449, 9.004, 20.907], [1.001, 9.935, 24.471], [6.268, 2.665, 20.026], [0.428, 5.962, 19.588], [1.0, 3.316, 22.981], [4.501, 8.567, 22.994], [2.942, 9.629, 19.035], [6.252, 4.73, 22.499], [2.735, 4.37, 20.321], [8.06, 8.671, 20.901], [8.12, 1.039, 16.393], [4.5, 3.315, 22.983], [8.141, 3.194, 20.914], [8.511, 6.08, 20.52], [6.252, 9.98, 22.509], [1.0, 4.681, 24.456], [7.998, 9.935, 24.47], [8.002, 4.682, 24.456], [2.75, 4.729, 22.5], [8.624, 4.636, 18.352], [5.038, 1.344, 16.12], [3.277, 0.238, 20.693], [7.998, 1.877, 24.512], [0.461, 6.131, 16.446], [7.998, 7.122, 24.514], [0.257, 9.262, 13.158], [6.249, 5.977, 24.086], [6.425, 9.667, 20.272], [4.498, 1.875, 24.514], [1.0, 8.569, 22.996], [9.665, 4.435, 20.136], [4.027, 7.801, 19.153], [2.751, 2.201, 22.699], [9.75, 7.454, 22.704], [8.0, 8.568, 22.995], [9.749, 9.981, 22.514], [7.153, 6.047, 18.962], [6.249, 7.454, 22.703], [2.749, 9.982, 22.512], [9.749, 5.976, 24.086], [9.748, 0.734, 24.095], [2.75, 5.977, 24.086], [1.342, 0.755, 20.219], [9.65, 7.601, 16.549], [1.0, 1.877, 24.511], [9.526, 1.181, 20.606], [6.249, 0.73, 24.093], [9.768, 10.062, 19.298], [8.669, 2.842, 17.342], [7.737, 6.562, 11.6], [3.094, 6.293, 19.94], [5.974, 7.67, 19.403], [6.05, 5.837, 14.278], [7.637, 0.797, 20.44], [9.749, 2.202, 22.7], [4.504, 9.933, 24.468], [10.33, 3.196, 16.362], [4.501, 4.681, 24.456], [3.284, 7.208, 17.457], [10.358, 9.313, 15.887], [0.968, 3.521, 20.881], [9.736, 7.724, 20.097], [9.751, 4.729, 22.498], [6.248, 2.202, 22.7], [7.999, 3.316, 22.982], [2.75, 7.455, 22.704], [4.253, 3.23, 20.817], [1.724, 6.128, 17.965], [2.75, 0.732, 24.094], [1.263, 0.55, 17.439], [1.0, 7.121, 24.515], [9.737, 2.404, 19.094], [6.028, 4.568, 19.472], [8.479, 1.421, 10.437], [9.778, 4.741, 14.502], [4.543, 4.179, 16.013], [6.07, 4.965, 15.759], [0.882, 8.584, 20.866], [2.657, 9.899, 14.75], [6.452, 0.429, 16.686], [0.598, 1.28, 14.548], [0.794, 8.217, 18.219], [2.102, 2.73, 16.152], [5.238, 9.026, 12.557], [6.771, 2.213, 18.2], [8.692, 7.556, 18.292], [4.548, 0.434, 13.801], [1.023, 9.969, 18.752], [8.69, 6.888, 15.054], [2.308, 4.22, 18.308], [1.587, 4.211, 14.455], [6.364, 6.166, 17.051], [2.943, 8.254, 11.588], [0.871, 10.058, 14.532], [7.389, 7.936, 13.253], [9.927, 5.318, 12.379], [5.051, 0.911, 20.226]]}, "run_times": ["melt and quench of 2 cells with the learned potential PET-MAD, 64 runs (170 atoms): 2,538 to 6,444 s each on 4 vCPUs (AMD EPYC, Intel Xeon).", "r²SCAN relaxation, 128 runs (170 atoms): 143 to 1,009 s each on 16 vCPUs (AMD EPYC, Intel Xeon).", "HSE06 single point, 4 runs (170 atoms): 505 to 1,265 s each on 16 vCPUs (AMD EPYC, Intel Xeon)."]}